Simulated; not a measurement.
{"formula": "Mg2Ni3P", "space_group": "P6_3/mmc", "property": "optical response and colour of a metal", "method": {"name": "r²SCAN", "program": "dft", "known_error": "In our tests on 21 metals, its reflectance near 633 nm missed the measured one by 4 percentage points in the median, but by 19 to 28 in copper, TiN and AuAl₂, and in an earlier test by 38 in VN."}, "notes": ["The spectrum is that of independent particles, without local fields or spin–orbit coupling. The free electrons' damping isn't calculated, but taken as 0.1 eV. The transitions between bands are smeared by 0.1 eV, and their lifetimes, which would smooth peaks and dips, are left out.", "A reflectance is a flat surface's at normal incidence, and the colour is that of its mirror reflection in daylight. They and ε are means over polarisations. The film is free-standing and has that mean ε, and the sunlight is AM1.5G. The sphere is far smaller than the wavelength, and a value for a range is a mean over photon energy. The dip is the lowest clear local minimum from 390 to 750 nm, and its place is only rough.", "The lowest plasmon is taken as the first energy at which ε₁ rises through zero with an ε₂ under 2, or under 5 if that zero is sharp. The strongest peak of energy loss can lie far higher. Over 8 eV ε₁ often grazes zero, so the plasmon can be many eV wide, and another zero could have counted. Its energy hasn't been tested against measurement."], "values": {"unscreened_plasma_energy_of_free_electrons_eV": 3.11, "least_unscreened_plasma_energy_over_polarisations_eV": 2.55, "polarisation_of_plasmon_and_onset": "along c", "lowest_plasmon_eV": 17.41, "interband_onset_eV": null, "reflectance_percent": {"450 nm": 51, "550 nm": 45, "633 nm": 50, "650 nm": 51}, "permittivity_at_633_nm": {"ε1": -2.1, "ε2": 14}, "dip_in_reflectance": {"wavelength_nm": 550, "reflectance_percent": 45}, "interband_ε2": {"0.5 eV": 85, "0.75 eV": 51, "1 eV": 42, "1.25 eV": 27, "1.5 eV": 20, "2 eV": 13, "3 eV": 14, "5 eV": 7.3}, "plasmonic_quality_−ε1/ε2_at_633_nm": 0.15, "colour_CIELAB": {"L*": 74, "a*": 4, "b*": -5, "C*": 6}, "sunlight_absorbed_by_an_opaque_piece_percent": 43, "daylight_through_a_10_nm_film_percent": 32, "width_of_hyperbolic_range_eV": 0.0, "absorption_of_a_small_sphere_in_water_um2_per_um3": {"400 to 700 nm": 16, "700 to 1350 nm": 6.0}, "mean_interband_ε2_from_800_to_2500_nm": 42}, "structure": {"cell": {"a": 4.914, "c": 7.234}, "sites": [["Mg", "4f", "1/3", "2/3", 0.0615], ["Ni", "6h", 0.8327, 0.6654, 0.25], ["P", "2a", 0, 0, 0]], "relaxed_in": "r²SCAN", "starting_structure": "a calculated one from the Open Quantum Materials Database"}, "ground_state": {"method": "r²SCAN", "program": "dft", "energy_above_hull_meV_per_atom": 0, "magnetic_order": "none"}, "notes_on_the_results": {"notes": ["The free electrons' plasma energy is 3.11 eV (2.6 across c and 4.0 along c). The plasmon is given for light polarised along c, where the crystal conducts best. With the transitions between bands, the lowest plasmon lies at 17.41 eV, where that polarisation's ε₁ rises through zero and ε₂, with the free electrons' part, is 0.60.", "Up to 8 eV, the mean ε₂ of the transitions between bands has a local peak of 19 at 2.6 eV. For light polarised along c, the ε₂ of the transitions between bands is already over 1 at 0.3 eV, the lowest energy that is looked at, so no onset is given. A clear window, in which it stays under 1 just above the plasmon, is looked for only where the plasmon lies under 5 eV.", "At 633 nm, by axis, ε is 2.7 + 12i across c and −12 + 18i along c. Depending on the polarisation, it reflects 42% across c and 67% along c, a contrast of 25 points.", "The absorption of a small sphere of it in water has no strong, clear peak between 0.5 and 5 eV, but rises to 69 μm² per μm³ by 5 eV. The sphere's plasmon needs ε₁ near −3.5 and a small ε₂.", "From 1.77 eV to 3.10 eV, ε₁ is negative for one polarisation and positive for another, and that is the widest of several such stretches. But to count as hyperbolic it has to be larger in size than ε₂ in both, and no such range is 0.05 eV wide. Within that stretch it comes nearest at 2.16 eV, where ε is 4.8 + 12i across c and −5.9 + 14i along c."]}, "run_times": {"this_property": ["r²SCAN single point with independent-particle optics (12 atoms, 486 k-points, 161 bands, k·p interpolation between the k-points): 2.2 min on 4 vCPUs (AMD EPYC)."]}}